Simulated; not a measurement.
{"formula": "Ag3Pd3Se8", "space_group": "R-3m", "property": "orbital make-up of the electronic states", "method": {"name": "r²SCAN, with Löwdin's projections of the states", "program": "our DFT code", "known_error": "In our tests on 61 crystals, our DFT code and VASP agreed within 0.05 eV on a centre and 1 point on a share nine times in ten, but another choice of orbitals often changes a share by 10 to 60% of itself, and typically moves a centre by 0.1 eV, or by 0.3 for an early metal's d and 0.7 for a metal's p."}, "notes": ["Our DFT code projects the states on free atoms' orbitals, made orthogonal by Löwdin's method, and our own script averages over energy, so counts and shares are approximate.", "A shell's centre is the mean energy of the middle 80% of its filled states, over all its element's atoms, and its marks are the means around their 10% and 90% points. Its count includes its share of the bonds, so a formally empty shell has one too.", "Energies are from the Fermi level, and states are counted down to −12 eV, or −17 for Se 4p. A shell may have gaps between its marks, so its centre is a mean and needn't be a level. Weight in a distant band can pull a mark far out, and the centre too.", "Densities of states are of both spins, and are converged to about 5%, except beside narrow peaks and in dips. Those at the Fermi level are averaged over about 0.1 eV, so beside a steep edge they take in its tail.", "The rest of the states lies in shells that aren't named, such as most elements' outer s, or in no orbital, as between the atoms. Most metals' empty p shells aren't projected on, so their neighbours' counts and shares take in part of that weight.", "These states are calculated without spin–orbit coupling, which would split Se 4p."], "values": {"filled_shells": {"Ag 4d": {"electrons_per_atom": 9.7, "centre_eV": -4.4, "lower_mark_eV": -5.6, "upper_mark_eV": -2.8}, "Pd 4d": {"electrons_per_atom": 8.7, "centre_eV": -3.98, "lower_mark_eV": -5.6, "upper_mark_eV": -2.2}, "Se 4p": {"electrons_per_atom": 4.4, "centre_eV": -3.4, "lower_mark_eV": -5.8, "upper_mark_eV": -0.8}}, "states_at_the_fermi_level_per_eV_per_atom": 0.64, "mean_states_per_eV_per_atom_in_ranges_from_the_fermi_level": {"−1.5 to 0 eV": 0.43, "−0.3 to 0 eV": 0.4, "0 to 0.3 eV": 0.67, "0 to 1.5 eV": 0.62}, "shares_at_the_fermi_level_percent": {"Se 4p": 66, "Pd 4d": 16, "Ag 4d": 11, "the rest": 7}, "states_at_the_fermi_level_per_eV_per_atom_of_its_element": {"Ag 4d": 0.32, "Pd 4d": 0.47, "Se 4p": 0.74}}, "structure": {"cell": {"a": 7.646, "c": 18.784}, "sites": [["Ag", "3a", 0, 0, 0], ["Ag", "6c", 0, 0, 0.3764], ["Pd", "9d", 0.5, 0, 0.5], ["Se", "6c", 0, 0, 0.2358], ["Se", "18h", 0.1514, 0.8486, 0.093]], "relaxed_in": "r²SCAN", "starting_structure": "a calculated one from the Alexandria database"}, "ground_state": {"method": "r²SCAN", "program": "our DFT code", "energy_above_hull_meV_per_atom": 75, "magnetic_order": "none"}, "notes_on_the_results": {"notes": ["Within 1.5 eV of the Fermi level the density of states, per eV and atom and averaged over about 0.1 eV, is highest (0.78) at +1.05 eV. It stays above half of that from −0.13 to +1.38 eV. Within 1.5 eV of the Fermi level it is lowest (0.055) at the upper end of that range."]}, "run_times": {"this_property": ["Our DFT code, r²SCAN single point with density of states (14 atoms, 6×6×6 k-mesh, 11×11×11 k-mesh for the density of states): 66 s on 16 vCPUs (Intel Xeon)."]}}